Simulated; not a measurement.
{"formula": "Pb2BiSbO8", "space_group": "Cmmm", "property": "band gap", "method": {"name": "HSE06, without phonons or spin–orbit coupling, but for the values that name the coupling", "program": "dft", "known_error": "In our tests on 31 oxides and halides of Zn, Cd, Ga, In, Ge, Sn or Sb, HSE06's gap was nearly always narrower than the measured one, by 0.55 eV on average."}, "notes": ["HSE06's band edges were sought on its k-mesh, at points where the ground state's bands lie at or near their edges, and where its own levels pointed to a narrower gap. So a place that symmetry doesn't fix is usually taken from those bands, and is only rough.", "The change that spin–orbit coupling makes to the gap is from HSE06 made self-consistent with it.", "Coordinates of k are in the reciprocal axes of the conventional cell."], "structure": {"cell": {"a": 6.985, "b": 7.07, "c": 6.834}, "sites": [["Pb", "4k", 0, 0, 0.2565], ["Bi", "2b", 0.5, 0, 0], ["Sb", "2c", 0.5, 0, 0.5], ["O", "4i", 0, 0.1833, 0], ["O", "4j", 0, 0.2093, 0.5], ["O", "8o", 0.3118, 0, 0.2822]], "relaxed_in": "r²SCAN", "starting_structure": "a calculated one from the Alexandria database"}, "values": {"band_gap_eV": 0.94, "gap_type": "indirect", "valence_top_at": "zone-boundary point k = (0.5, 0.5, 0.5)", "conduction_bottom_at": "near k = (0, 0.54, 0.03)", "least_direct_gap_eV": 1.44, "least_direct_gap_at": "near k = (0, 0.54, 0.03)", "band_gap_with_spin_orbit_eV": 0.9, "least_direct_gap_with_spin_orbit_eV": 1.4}, "ground_state": {"method": "r²SCAN", "program": "dft", "energy_above_hull_meV_per_atom": 56, "band_gap_eV": 0.44, "band_gap_with_spin_orbit_eV": 0.41, "magnetic_order": "none"}, "notes_on_the_results": {"notes": ["The coupling changes the ground state's gap by at most a third, and on average narrows its direct gaps by under a third of the least one, so the bands are taken not to be inverted by it."]}, "run_times": {"this_property": ["HSE06 single point with band energies (12 atoms, 108 k-points, bands at 5 k-points): 35 s on 16 vCPUs (Intel Xeon).", "HSE06+SOC single point with band energies (12 atoms, 108 k-points, bands at 2 k-points): 2.6 min on 32 vCPUs (Intel Xeon).", "Together these used 93 vCPU-minutes."]}}